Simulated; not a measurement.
{"material": "amorphous SiO₂/largely crystalline HfO₂ with an oxide layer of 75% W and 25% Nb", "family": "dipole layers between amorphous silica and largely crystalline hafnia", "design": {"dopant": "W", "codopant": "Nb", "share": 25}, "added_cations_1e14_per_cm2": {"Nb": 1.81, "W": 5.44}, "method": "Learned potentials made this structure. NEP89 quenched the two films, and PET-MAD relaxed them, and then, with every mass set to 25 u, melted the middle of the stack at 5000 K, held it at 3200 K for 4.5 ps, cooled it to 1400 K in 9 ps and then to 100 K, and relaxed it. r²SCAN at 500 eV (PAW, Γ point, dipole correction) then relaxed it for up to 12 steps, towards 0.12 eV/Å. Atoms tagged 0 stayed where the potentials put them, and those tagged 2 moved as one body. The undoped stacks' and crystalline oxides' values were calculated beforehand in the DFT code, with the same PAW files. A threshold shift is the vacuum step of a blank, which is the same stack with a layer of HfO₂, less this stack's.", "check_against_measurements": "This method missed its check: for six elements, differences between mean shifts were 0.32 V off, where 0.25 was allowed and predicting no change gives 0.44. That supports a large change's direction, and not its size. The other quantities are unchecked. No measured shift was compared for Nb. No measured shift was compared for W.", "limits": "There is no silicon channel, gate metal or fixed charge, and the layer was put at the interface by hand. The potentials have no explicit long-range electrostatics. PET-MAD's energies favour large dipoles more than r²SCAN's do, so it probably exaggerates differences between layers. The slab's free faces can set its gap. The melt's height is fixed by an assumed volume for each oxide, which the added thickness mostly repeats.", "note": "This is one small glass. Its step scatters from glass to glass by 0.6 to 1.2 V, depending on the layer, so only the mean of many is a prediction. A state's shares are as the DFT code divides it among the atoms, and another division would give other shares.", "zero_of_the_shifts": "The blank only adds HfO₂ to HfO₂, which should shift nothing, yet its vacuum step lies 0.26 ± 0.05 V from that of the stack with no layer, for an unknown cause. So the zero of these shifts is unsure by about that much, and those from the blank were mostly more negative than the measured ones. This layer's mean shift is negative from the blank and positive from the stack with no layer, so the calculation doesn't show which way it moves a threshold.", "threshold_shift_of_all_cells_V": {"mean": -0.154, "standard_error": 0.077, "cells": 127, "mean_from_the_stack_with_no_layer": 0.11}, "r2SCAN": {"vacuum_step_hafnia_less_silica_eV": -1.651, "slab_gap_eV": 2.961, "highest_filled_state_shares": {"O": 0.94, "Si": 0.0, "Hf": 0.04, "W": 0.02, "Nb": 0.0}, "lowest_empty_state_shares": {"O": 0.38, "Si": 0.01, "Hf": 0.02, "W": 0.56, "Nb": 0.02}, "threshold_shift_V": -0.207, "largest_force_left_eV_per_angstrom": 0.087, "dopants": {"Nb": {"effective_coordination_number": 4.24, "oxygen_bond_angstrom": 1.912, "share_of_its_oxygens_on_Si": 0.33, "share_of_its_oxygens_on_Hf": 0.0}, "W": {"effective_coordination_number": 4.34, "oxygen_bond_angstrom": 1.821, "share_of_its_oxygens_on_Si": 0.23, "share_of_its_oxygens_on_Hf": 0.35}}, "Si_O_Si_bridges": 44, "oxygens_on_one_Si": 9, "O_O_bonds": 0}, "structure_from_the_learned_potentials": {"cell_angstrom": [10.5, 10.5, 31.0], "elements": "O O Si O Si O O O O O Si Si O O O O O O O Si O O Si O O O O O Si O O O O Si O Si O Si O O Si O O O Si O O O Si O Si Si Si Si Si O O O O O O O O O Si Si Si Si O Si O Si Hf O O O Hf Hf O O O O O O Hf Hf O O O O O O O O O O O O O O O Hf Hf O O Hf Hf O O Hf Hf O O O Hf O O Hf Hf Hf O Hf O O O O O Hf O O Hf Hf O Hf O O O O Hf Hf O O Hf Hf O O O O O O W O O O O O O Nb W O W O O O O O Nb W W O W O O O O", "tags": "0001001101111000001110110011010100000101011001001011111111001111100000001122122121212221211112212222221121111222212211221121211222112111121211121111111111111111111111111111111", "positions_angstrom": [[3.497, 2.172, 6.511], [4.709, 10.22, 8.838], [0.591, 2.062, 8.873], [7.349, 2.47, 9.596], [2.102, 1.363, 6.521], [1.678, 7.81, 5.413], [0.756, 1.77, 10.501], [3.159, 3.87, 11.661], [9.574, 1.588, 8.529], [8.632, 0.295, 10.636], [7.042, 4.004, 9.962], [9.847, 4.882, 11.388], [5.812, 4.004, 11.002], [1.025, 2.388, 5.855], [9.637, 4.157, 6.604], [4.038, 8.484, 6.065], [7.383, 0.137, 8.48], [5.687, 0.768, 6.671], [4.855, 8.473, 10.832], [4.506, 4.731, 11.616], [10.111, 6.291, 10.635], [10.448, 8.305, 9.146], [4.416, 1.083, 9.833], [8.438, 4.443, 10.658], [1.365, 6.654, 7.793], [8.922, 6.267, 8.224], [8.173, 8.057, 10.189], [2.365, 7.863, 10.058], [2.509, 8.99, 6.171], [6.989, 9.328, 12.123], [2.26, 10.498, 5.646], [3.101, 1.708, 10.524], [4.19, 7.248, 8.442], [8.236, 1.189, 9.348], [9.948, 6.637, 5.878], [6.011, 10.142, 7.812], [7.526, 5.428, 6.184], [3.935, 7.428, 10.032], [5.747, 3.474, 6.586], [1.654, 2.07, 15.598], [4.978, 2.168, 7.125], [8.019, 5.771, 15.446], [0.69, 4.001, 11.289], [4.911, 2.234, 8.768], [9.001, 5.64, 6.732], [4.56, 9.531, 13.192], [5.216, 6.1, 6.546], [1.629, 1.094, 8.069], [1.951, 2.789, 11.331], [0.963, 3.523, 8.233], [3.093, 9.609, 13.835], [9.366, 7.162, 9.511], [4.481, 4.692, 14.626], [2.069, 3.013, 14.33], [5.418, 9.618, 11.816], [4.204, 6.022, 10.725], [4.934, 5.129, 13.142], [1.708, 2.183, 12.922], [6.573, 4.87, 8.638], [2.074, 9.091, 7.724], [0.049, 3.059, 19.532], [5.319, 0.584, 11.119], [1.136, 1.547, 18.013], [3.665, 3.287, 14.507], [8.328, 9.298, 11.226], [6.244, 4.941, 7.031], [4.938, 7.596, 7.073], [1.471, 7.997, 8.719], [6.199, 8.6, 7.346], [1.042, 6.544, 6.194], [1.518, 5.007, 5.911], [0.704, 3.779, 6.63], [9.796, 9.271, 21.285], [3.078, 2.309, 20.313], [6.323, 6.573, 23.772], [9.823, 4.05, 23.582], [6.475, 3.97, 21.514], [8.072, 5.457, 24.064], [8.068, 9.336, 25.518], [3.784, 0.95, 17.754], [6.322, 4.048, 23.58], [8.716, 3.174, 14.786], [2.822, 6.572, 23.773], [0.99, 2.666, 21.752], [4.572, 5.458, 24.064], [1.071, 0.21, 24.05], [8.075, 6.898, 25.584], [5.861, 2.333, 20.52], [9.821, 1.329, 23.764], [9.837, 5.537, 20.044], [2.836, 10.32, 19.98], [7.892, 10.473, 21.909], [6.391, 5.18, 20.009], [4.57, 9.337, 25.522], [4.572, 6.897, 25.587], [1.126, 5.221, 21.894], [6.319, 9.3, 23.568], [4.57, 4.084, 25.533], [9.822, 6.575, 23.762], [4.57, 1.642, 25.579], [9.822, 9.303, 23.566], [6.323, 8.047, 25.154], [4.608, 6.419, 20.115], [4.6, 10.464, 21.824], [2.822, 9.298, 23.568], [7.995, 6.561, 20.075], [9.897, 3.996, 21.423], [6.295, 10.362, 19.778], [0.193, 6.592, 15.1], [1.071, 5.458, 24.063], [9.822, 8.045, 25.149], [1.073, 4.084, 25.535], [1.071, 1.641, 25.581], [4.55, 7.834, 21.749], [2.822, 8.046, 25.155], [2.821, 1.324, 23.762], [1.106, 10.411, 21.918], [4.507, 0.89, 19.939], [9.822, 2.791, 25.162], [6.322, 2.79, 25.16], [8.246, 2.34, 18.509], [1.191, 1.19, 20.252], [8.07, 4.083, 25.536], [8.223, 2.814, 21.443], [2.82, 4.048, 23.579], [8.141, 7.989, 21.597], [0.794, 6.984, 18.083], [4.57, 0.208, 24.048], [1.067, 6.896, 25.584], [6.321, 1.325, 23.766], [7.732, 1.251, 20.274], [2.692, 3.865, 21.496], [8.071, 1.641, 25.582], [2.784, 8.942, 21.436], [9.584, 1.342, 16.48], [4.556, 4.932, 21.851], [2.509, 8.223, 14.486], [1.07, 9.336, 25.521], [1.252, 6.402, 20.042], [8.072, 0.211, 24.049], [1.203, 4.38, 14.476], [9.637, 0.684, 20.323], [6.292, 9.006, 21.447], [2.822, 2.79, 25.158], [4.942, 6.214, 18.036], [6.231, 7.678, 19.919], [6.073, 7.707, 16.053], [7.686, 6.295, 17.992], [9.257, 8.187, 19.416], [9.455, 8.992, 16.757], [2.367, 0.688, 16.723], [1.615, 9.616, 17.045], [9.424, 5.155, 12.96], [9.738, 9.207, 12.084], [5.642, 4.742, 15.737], [9.47, 1.66, 12.816], [2.93, 7.603, 19.866], [0.241, 0.258, 12.501], [9.898, 2.608, 17.843], [1.793, 6.356, 12.676], [6.293, 6.216, 16.832], [0.614, 9.734, 19.362], [8.106, 5.269, 21.927], [2.795, 5.091, 19.906], [7.519, 0.619, 14.641], [3.361, 5.773, 15.162], [9.466, 5.003, 14.835], [0.012, 8.618, 18.051], [1.853, 6.487, 14.359], [9.961, 4.077, 16.898], [9.028, 1.378, 14.665], [10.477, 0.057, 14.329], [2.006, 10.033, 12.692], [3.179, 0.103, 15.126], [0.904, 7.901, 21.397]]}, "structure_after_r2SCAN": {"cell_angstrom": [10.5, 10.5, 31.0], "elements": "O O Si O Si O O O O O Si Si O O O O O O O Si O O Si O O O O O Si O O O O Si O Si O Si O O Si O O O Si O O O Si O Si Si Si Si Si O O O O O O O O O Si Si Si Si O Si O Si Hf O O O Hf Hf O O O O O O Hf Hf O O O O O O O O O O O O O O O Hf Hf O O Hf Hf O O Hf Hf O O O Hf O O Hf Hf Hf O Hf O O O O O Hf O O Hf Hf O Hf O O O O Hf Hf O O Hf Hf O O O O O O W O O O O O O Nb W O W O O O O O Nb W W O W O O O O", "tags": "0001001101111000001110110011010100000101011001001011111111001111100000001122122121212221211112212222221121111222212211221121211222112111121211121111111111111111111111111111111", "positions_angstrom": [[3.497, 2.172, 6.511], [4.709, 10.22, 8.838], [0.591, 2.062, 8.873], [7.326, 2.442, 9.633], [2.102, 1.363, 6.521], [1.678, 7.81, 5.413], [0.756, 1.722, 10.504], [3.253, 3.849, 11.611], [9.574, 1.588, 8.529], [8.696, 0.253, 10.603], [7.089, 4.005, 9.941], [9.927, 4.862, 11.271], [5.913, 4.071, 11.03], [1.025, 2.388, 5.855], [9.637, 4.157, 6.604], [4.038, 8.484, 6.065], [7.383, 0.137, 8.48], [5.687, 0.768, 6.671], [4.865, 8.482, 10.809], [4.562, 4.76, 11.587], [10.178, 6.293, 10.578], [10.448, 8.305, 9.146], [4.419, 1.079, 9.814], [8.55, 4.401, 10.508], [1.365, 6.654, 7.793], [8.922, 6.267, 8.224], [8.168, 8.018, 10.197], [2.37, 7.879, 10.054], [2.509, 8.99, 6.171], [6.971, 9.351, 12.094], [2.26, 10.498, 5.646], [3.085, 1.705, 10.467], [4.19, 7.248, 8.442], [8.236, 1.189, 9.348], [9.948, 6.637, 5.878], [6.011, 10.142, 7.812], [7.526, 5.428, 6.184], [3.934, 7.438, 10.024], [5.747, 3.474, 6.586], [1.546, 2.244, 15.496], [4.978, 2.168, 7.125], [7.941, 5.865, 15.241], [0.784, 4.006, 11.13], [4.911, 2.234, 8.768], [9.001, 5.64, 6.732], [4.49, 9.569, 13.13], [5.216, 6.1, 6.546], [1.629, 1.094, 8.069], [2.015, 2.801, 11.286], [0.963, 3.523, 8.233], [2.996, 9.718, 13.7], [9.374, 7.16, 9.498], [4.441, 4.792, 14.574], [2.041, 3.144, 14.231], [5.401, 9.634, 11.794], [4.219, 6.027, 10.687], [4.945, 5.201, 13.105], [1.718, 2.271, 12.865], [6.573, 4.87, 8.638], [2.074, 9.091, 7.724], [-0.006, 3.3, 19.301], [5.311, 0.608, 11.107], [1.073, 1.71, 17.856], [3.632, 3.386, 14.476], [8.32, 9.265, 11.225], [6.244, 4.941, 7.031], [4.938, 7.596, 7.073], [1.471, 7.997, 8.719], [6.199, 8.6, 7.346], [1.042, 6.544, 6.194], [1.518, 5.007, 5.911], [0.704, 3.779, 6.63], [9.697, 9.498, 21.027], [2.986, 2.531, 20.093], [6.214, 6.801, 23.516], [9.714, 4.278, 23.326], [6.366, 4.203, 21.253], [7.964, 5.685, 23.808], [7.96, 9.564, 25.262], [3.744, 1.152, 17.538], [6.214, 4.276, 23.324], [8.713, 3.256, 14.611], [2.713, 6.8, 23.517], [0.887, 2.898, 21.525], [4.463, 5.686, 23.808], [0.962, 0.438, 23.794], [7.967, 7.126, 25.328], [5.769, 2.566, 20.264], [9.713, 1.557, 23.508], [9.732, 5.764, 19.801], [2.748, 10.548, 19.748], [7.794, 10.719, 21.65], [6.288, 5.405, 19.745], [4.461, 9.565, 25.266], [4.464, 7.125, 25.331], [1.024, 5.451, 21.64], [6.211, 9.528, 23.312], [4.462, 4.312, 25.277], [9.714, 6.803, 23.506], [4.461, 1.87, 25.322], [9.714, 9.531, 23.31], [6.214, 8.275, 24.898], [4.506, 6.66, 19.853], [4.507, 10.702, 21.578], [2.713, 9.526, 23.312], [7.895, 6.79, 19.845], [9.796, 4.22, 21.171], [6.195, 10.59, 19.529], [0.12, 6.707, 14.898], [0.962, 5.686, 23.807], [9.714, 8.273, 24.893], [0.964, 4.312, 25.279], [0.963, 1.869, 25.324], [4.44, 8.069, 21.486], [2.713, 8.274, 24.899], [2.712, 1.552, 23.506], [0.997, 10.631, 21.675], [4.414, 1.128, 19.681], [9.713, 3.019, 24.906], [6.213, 3.018, 24.904], [8.159, 2.589, 18.264], [1.104, 1.411, 20.03], [7.962, 4.311, 25.28], [8.123, 3.055, 21.166], [2.712, 4.276, 23.323], [8.037, 8.228, 21.358], [0.68, 7.182, 17.838], [4.462, 0.436, 23.792], [0.958, 7.124, 25.328], [6.213, 1.553, 23.51], [7.629, 1.483, 20.018], [2.589, 4.1, 21.242], [7.963, 1.869, 25.326], [2.667, 9.163, 21.185], [9.556, 1.477, 16.326], [4.451, 5.166, 21.593], [2.411, 8.348, 14.376], [0.962, 9.564, 25.264], [1.145, 6.628, 19.81], [7.963, 0.439, 23.793], [1.205, 4.526, 14.334], [9.538, 0.924, 20.039], [6.187, 9.248, 21.194], [2.713, 3.018, 24.902], [4.869, 6.496, 17.787], [6.137, 7.907, 19.685], [6.046, 7.848, 15.735], [7.638, 6.547, 17.765], [9.145, 8.418, 19.181], [9.387, 9.192, 16.514], [2.297, 0.851, 16.554], [1.545, 9.781, 16.895], [9.456, 5.136, 12.814], [9.706, 9.181, 12.102], [5.598, 4.84, 15.684], [9.419, 1.739, 12.638], [2.813, 7.829, 19.616], [0.165, 0.323, 12.281], [9.831, 2.78, 17.638], [1.846, 6.439, 12.542], [6.25, 6.411, 16.615], [0.528, 9.91, 19.18], [7.991, 5.5, 21.674], [2.681, 5.318, 19.65], [7.504, 0.686, 14.472], [3.328, 5.905, 15.052], [9.419, 5.099, 14.696], [-0.078, 8.823, 17.824], [1.813, 6.589, 14.224], [9.918, 4.249, 16.678], [9.009, 1.457, 14.49], [10.477, 0.211, 14.162], [1.948, 10.135, 12.52], [3.073, 0.27, 14.946], [0.793, 8.116, 21.179]]}, "run_times": ["melt and quench of 2 cells with the learned potential PET-MAD, 64 runs (175 atoms): 2,221 to 6,387 s each on 4 vCPUs (AMD EPYC, Intel Xeon).", "r²SCAN relaxation, 128 runs (175 atoms): 112 to 1,471 s each on 16 vCPUs (AMD EPYC, Intel Xeon).", "HSE06 single point, 4 runs (175 atoms): 628 to 1,194 s each on 16 vCPUs (AMD EPYC, Intel Xeon)."]}